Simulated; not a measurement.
{"formula": "SnVS3", "space_group": "Pnma", "property": "lattice thermal conductivity", "of": {"temperature_K": 300}, "method": {"name": "the phonons' Boltzmann equation with three-phonon, four-phonon and isotope scattering but none by electrons or spins, and wave-like tunnelling between branches, on forces from r²SCAN+rVV10", "program": "The DFT code, phono3py 4.13 and FourPhonon 1.3, with our own scripts for the force constants", "known_error": "In our test on six metals, against the lattice's part in published calculations that have the electrons' scattering, three came within 15% and three were about 2 to 4 times too high, and four carbides and nitrides that we checked for their high values were 4 to 9 times too high."}, "notes": ["The crystal is taken as perfectly ordered, and any mixing of its elements on one kind of site, as in a solid solution, would usually lower the conductivity, and greatly if their masses differ widely.", "The conductivity is a mean over directions, for the perfect lattice as it is at 0 K, whether or not that survives to this temperature.", "The force constants were fitted to the forces in 70 randomly displaced supercells, without the long-range forces of Born charges, which need a gap.", "The forces are those of the ferromagnetic state that was calculated, at 0 K. Heat that the spins carry is left out, and so is their scattering of phonons. That scattering would lower the lattice's part, above all where the spins are disordered.", "The strongest bonds set the cubic forces' share, which says little of a loosely held atom.", "The carriers' medians are weighted by the heat that each mode carries, and that of the free path needn't be the product of the other two. These medians follow whichever modes still carry the heat, so more scattering can raise them.", "The carriers' speed along a direction is only its part that way, and the figures that name no direction are of the mean.", "Branches are counted from the lowest at each wavevector.", "The phonons' mesh has 315 wavevectors, and a listed mode's share of the heat is that of all its equivalent wavevectors together. The modes nearest Γ also stand for the longer waves that the mesh misses, so their shares, and those of the lowest frequencies, depend on the mesh. The four-phonon rates are sampled at random, so the lifetime and share of a mode that is scattered mostly that way can be far off.", "Tunnelling between branches is in the conductivity, and is left out of the shares of the heat and of the medians.", "An element's sites are numbered in the order in which the structure lists them.", "The heat capacity and the diffusivity too are the vibrations' alone.", "The supercells' electrons are smeared by 0.2 eV, which weakens any anomaly that comes from the Fermi surface.", "Wavevectors q are in the reciprocal axes of the conventional cell.", "The values leave out spin–orbit coupling.", "The remaining notes are on the crystal's structure and ground state.", "Without a U, r²SCAN+rVV10 can turn an insulating sulfide or selenide with moments into a metal, as r²SCAN did GaV₄S₈ in our tests, though most such metals had no gap in HSE06 either.", "r²SCAN+rVV10 can give a metal moments that are too large, or that the real one lacks, and can choose the wrong order."], "caution": "Some of these results are doubtful; see the notes after them.", "structure": {"cell": {"a": 8.552, "b": 3.621, "c": 13.01}, "sites": [["Sn", "4c", 0.0292, 0.25, 0.1599], ["V", "4c", 0.1471, 0.25, 0.5366], ["S", "4c", 0.0045, 0.25, 0.3885], ["S", "4c", 0.1812, 0.25, 0.9832], ["S", "4c", 0.2728, 0.25, 0.7055]], "relaxed_in": "r²SCAN+rVV10", "starting_structure": "a calculated one from the Alexandria database"}, "values": {"conductivity_W_per_m_K": 1.1, "conductivity_by_axis_W_per_m_K": {"a": 0.73, "b": 2.1, "c": 0.59}, "isotopically_pure_conductivity_W_per_m_K": 1.1, "conductivity_in_100_nm_grains_W_per_m_K": 0.93, "conductivity_by_axis_within_one_100_nm_grain_W_per_m_K": {"a": 0.57, "b": 1.8, "c": 0.39}, "frequency_below_which_heat_is_carried_in_100_nm_grains_cm-1": {"50%": 56, "90%": 140}, "percent_of_heat_by_the_lowest_three_branches_in_100_nm_grains": 33, "lattice_thermal_diffusivity_mm2_per_s": 0.6, "isochoric_heat_capacity_MJ_per_m3_K": 1.89, "heat_carriers": {"median_free_path_nm": 10, "median_speed_km_per_s": 1.8, "median_lifetime_ps": 5.6, "percent_of_heat_capacity_that_carries_half_the_heat": 1.1}, "heat_carriers_along_the_best_direction": {"median_speed_km_per_s": 1.6, "median_lifetime_ps": 4.1, "percent_of_heat_capacity_that_carries_half_the_heat": 1.8}, "heat_carriers_along_the_worst_direction": {"median_speed_km_per_s": 1.6, "median_lifetime_ps": 16, "percent_of_heat_capacity_that_carries_half_the_heat": 0.06}, "frequency_below_which_heat_is_carried_cm-1": {"50%": 42, "90%": 130}, "percent_of_heat_by_frequency_cm-1": {"0 to 20": 21, "20 to 40": 28, "40 to 60": 14, "60 to 80": 11, "80 to 100": 9, "100 to 120": 4, "120 to 140": 5, "140 to 160": 2, "160 to 180": 1, "180 to 200": 0, "over 200": 5}, "percent_of_heat_by_branch": {"1": 17, "2": 18, "3": 8, "4": 4, "5": 8, "6": 3, "7 to 60": 42}, "modes_that_carry_the_most_heat": [{"branch": 1, "at": "q = (0, 0, 1/3)", "equivalent_wavevectors": 2, "frequency_cm-1": 17, "speed_km_per_s": 1.8, "lifetime_ps": 97, "percent_of_heat": 5.5}, {"branch": 2, "at": "q = (1/7, 0, 1/3)", "equivalent_wavevectors": 4, "frequency_cm-1": 23, "speed_km_per_s": 2.1, "lifetime_ps": 32, "percent_of_heat": 3.6}, {"branch": 3, "at": "q = (0, 1/15, 0)", "equivalent_wavevectors": 2, "frequency_cm-1": 30, "speed_km_per_s": 4.7, "lifetime_ps": 12, "percent_of_heat": 2.8}, {"branch": 3, "at": "q = (1/7, 0, 0)", "equivalent_wavevectors": 2, "frequency_cm-1": 19, "speed_km_per_s": 3.2, "lifetime_ps": 25, "percent_of_heat": 2.4}, {"branch": 5, "at": "q = (0, 1/15, 1/3)", "equivalent_wavevectors": 4, "frequency_cm-1": 39, "speed_km_per_s": 3.2, "lifetime_ps": 9.2, "percent_of_heat": 2.4}, {"branch": 2, "at": "q = (1/7, 0, 0)", "equivalent_wavevectors": 2, "frequency_cm-1": 16, "speed_km_per_s": 2.8, "lifetime_ps": 33, "percent_of_heat": 2.3}, {"branch": 2, "at": "q = (0, 1/15, 1/3)", "equivalent_wavevectors": 4, "frequency_cm-1": 24, "speed_km_per_s": 2.2, "lifetime_ps": 20, "percent_of_heat": 2.3}, {"branch": 2, "at": "q = (0, 1/15, 0)", "equivalent_wavevectors": 2, "frequency_cm-1": 18, "speed_km_per_s": 2.9, "lifetime_ps": 26, "percent_of_heat": 2.3}], "heat_capacity_weighted_anharmonic_linewidth_percent_of_frequency": 4.5, "cubic_forces_at_classical_thermal_displacements_percent_of_harmonic": 21, "four_phonon_percent_of_heat_carrying_phonons_scattering": 16, "tunnelling_percent_of_conductivity": 14}, "ground_state": {"method": "r²SCAN+rVV10", "program": "dft", "energy_above_hull_meV_per_atom": 92, "magnetic_order": "ferromagnetic"}, "notes_on_the_results": {"notes": ["In r²SCAN+rVV10 the crystal has no gap, or one of under 0.1 eV. Heat that electrons carry, which is most of a good metal's, is left out, and so is their scattering of phonons. In our test, InAs, InSb and black phosphorus, whose calculated gaps are under 0.1 eV, came within 13% of their measured conductivities. Cu, TiC and θ-TaN came within 15% of the lattice's part in published calculations that have that scattering, but W was 4 times as high. Al was about 2 to 3.5 times as high as published even without it. TiN, HfN, TaC and NbC, which were checked for their high values, were 4 to 9 times as high as published lattice parts.", "The conductivity would be 24% higher without four-phonon scattering, and unchanged in the relaxation-time approximation.", "Our own correction for the longest sound waves, which phono3py's mesh samples poorly, gives 12% of the conductivity.", "The grains' walls are taken to scatter every phonon. The conductivity in grains includes 0.15 W/(m K) of tunnelling, which was calculated again with the walls' scattering added to the modes' widths. The values by axis within one grain include tunnelling.", "Tunnelling isn't calculated again for the mean values without four-phonon scattering and with one isotope of each element, but is held at 0.15 W/(m K).", "By the fitted force constants, the lowest optical mode at Γ is 31 cm⁻¹, moving the atoms mostly along a, with 50% of its kinetic energy on Sn, 32% on S (15% on S3 and 10% on S1) and 18% on V; and the lowest mode of the waves that double the cell, at q = (0, 0, 1/2), is 24 cm⁻¹, moving the atoms mostly along a, with 48% of its kinetic energy on Sn, 34% on S (13% on S3 and 11% on S1) and 18% on V. Under 40 cm⁻¹ the fit can be off by tens of cm⁻¹, and can hide a weak instability. A mode can be low because its atoms are heavy, so these shares needn't show which atom is held most loosely.", "At 300 K its phonons are strongly damped. Heat then also shifts their frequencies, which is left out, and can change the value by a third or more.", "A separate calculation of its harmonic spectrum, by frozen waves, found no imaginary mode at its own wavevectors."]}, "run_times": {"this_property": ["Drawing of randomly displaced supercells: 1 s on 4 vCPUs (Intel Xeon).", "r²SCAN+rVV10 single point, 74 runs (spin-polarised): from 38 s (60 atoms, 18 k-points) to 8.9 min (100 atoms, 24 k-points) on 16 vCPUs, summing to 3.1 h.", "phono3py and FourPhonon, phonon Boltzmann transport with three-phonon scattering and randomly sampled four-phonon processes, after a fit of force constants to given forces (20 atoms, 315 three-phonon q-points): 2.9 min on 16 vCPUs (Intel Xeon).", "Together these used 50 vCPU-hours."]}}